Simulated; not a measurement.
{"material": "monolayer PtTe₂ on Pd(100)", "family": "contacts to monolayer semiconductors", "design": {"channel": "1T-PtTe2", "contact": "Pd", "face": "(100)"}, "system": "monolayer PtTe₂ on Pd(100)", "channel": "PtTe₂", "contact": "Pd", "contact_structure": "fcc", "contact_face": "(100)", "method": "One unstrained sheet on a slab of the contact, relaxed in r²SCAN+rVV10 by our DFT code, with 0.1 eV of Gaussian smearing, from a structure that the learned potential PET-MAD had chosen and relaxed. The free sheet's HSE06 band edges, with spin–orbit shifts from r²SCAN in VASP, are placed by the electrostatic potential at the sheet's innermost atoms. The values are the cells' weighted mean.", "check_against_measurements": {"summary": "Against published spectra of 18 monolayers on clean conductors (such as those of Bruix et al.), hole barriers were 0.20 eV off (root mean square, and 0.64 at worst), and the change from one channel to another 0.13 eV off, while three monolayer transistors' electron barriers (Xing et al. and Liu et al.) were 0.16 to 0.63 eV under the calculated ones. The change from one contact to another is much less sure: in those spectra it was 0.23 eV off, no better than predicting no change (0.20), and in devices, mostly of thicker flakes that were calculated as one sheet, it was 0.34 eV off against 0.42, a gain that rests on one laboratory's series, with only 5 of 14 large calculated changes measured at half their size or more. One more measured contact gave no result, as its relaxation didn't settle. A later comparison, with one spectrum each of MoSSe, WSSe, PtTe₂, phosphorene, arsenene and PbI₂ (such as that of Sakano et al.), was worse: their hole barriers were 0.38 eV off (0.73 for phosphorene), and a change of channel 0.41 eV, against 0.73 for predicting none. Beyond those, only the dichalcogenides of Mo and W, PtSe₂, InSe and GaSe were compared. The other properties, the metallic compounds and most of the other contacts weren't.", "properties": {"electron barrier": {"bar": "missed, with an error of 0.23 eV in a change of contact in spectra, against 0.20 for predicting no change, though it met the bar in devices and, over all the spectra, for a change of channel", "least_change_taken_as_resolved": "0.45 eV"}, "hole barrier": {"bar": "missed, with an error of 0.23 eV in a change of contact in spectra, against 0.20 for predicting no change, though it met the bar in devices and, over all the spectra, for a change of channel", "least_change_taken_as_resolved": "0.45 eV"}}, "failed": {"a barrier's change between two contacts, against spectra": "an error in a change of 0.23 eV, against a bar of 0.40 and 0.20 for predicting no change, though it beat that against devices"}}, "limits": "This is an ideal, clean and static contact to an undoped sheet, unlike a metal that is evaporated straight onto one. The free sheet's edges are moved rigidly, which leaves out the contact's screening of the gap and the mixing of their states. Barriers read from transistors can be far lower. Only pure Fe, Co and Ni have spin, and no charge density wave is looked for, though a contact's free top layer can relax into one. The sheet can shift one thin slab's work function by up to about 0.3 eV.", "caution": "Some of these results are doubtful; see the notes after them.", "definitions": "The electron barrier is the sheet's conduction edge less the Fermi level, and the hole barrier the Fermi level less its valence edge. The spacing is between the two facing planes of atoms. The work of separation parts the two without letting either relax.", "free_sheet": {"structure": "1T", "lattice_A": [3.959, 3.959], "ionisation_energy_eV": 4.578, "electron_affinity_eV": 3.926}, "values": {"electron_barrier_eV": 0.971, "hole_barrier_eV": -0.32, "work_function_of_slab_underside_eV": 5.171, "vacuum_level_change_on_adding_sheet_eV": -0.442, "rigid_work_of_separation_J_per_m2": 2.103, "spacing_between_outer_planes_A": 2.194}, "cells": [{"contact_thickness": "5 planes", "contact_strains": [0.0178, -0.0206], "area_A2": 67.86, "weight": 0.5, "values": {"electron_barrier_eV": 0.975, "hole_barrier_eV": -0.324, "work_function_of_slab_underside_eV": 5.171, "vacuum_level_change_on_adding_sheet_eV": -0.441, "rigid_work_of_separation_J_per_m2": 2.105, "spacing_between_outer_planes_A": 2.194}, "largest_force_eV_per_A": 0.032, "structure_from_learned_potential": {"cell_A": [[3.959, 0.0, 0.0], [-1.979, 17.141, 0.0], [0.0, 0.0, 27.005]], "symbols": ["Te", "Pt", "Te", "Te", "Pt", "Te", "Te", "Pt", "Te", "Te", "Pt", "Te", "Te", "Pt", "Te", "Pd", "Pd", "Pd", "Pd", "Pd", "Pd", "Pd", "Pd", "Pd", "Pd", "Pd", "Pd", "Pd", "Pd", "Pd", "Pd", "Pd", "Pd", "Pd", "Pd", "Pd", "Pd", "Pd", "Pd", "Pd", "Pd", "Pd", "Pd", "Pd", "Pd", "Pd", "Pd", "Pd", "Pd", "Pd", "Pd", "Pd", "Pd", "Pd", "Pd", "Pd", "Pd", "Pd", "Pd", "Pd"], "positions_A": [[0.897, 0.354, 19.959], [0.994, 2.632, 18.525], [3.013, 1.45, 17.087], [2.949, 3.792, 19.939], [2.902, 6.087, 18.527], [4.846, 4.916, 17.089], [0.938, 7.228, 19.954], [0.974, 9.532, 18.56], [2.99, 8.397, 17.105], [2.951, 10.651, 20.001], [2.935, 12.951, 18.589], [4.898, 11.839, 17.13], [0.946, 14.088, 20.005], [0.871, 16.343, 18.546], [2.834, 15.201, 17.068], [1.931, 1.922, 14.829], [0.009, -0.009, 14.984], [2.004, 5.73, 14.885], [-0.026, 3.8, 14.886], [1.96, 9.532, 14.932], [0.028, 7.603, 14.846], [1.989, 13.332, 15.03], [-0.04, 11.412, 14.812], [0.055, 15.233, 14.807], [0.0, 1.905, 12.888], [1.979, 0.0, 12.888], [0.0, 5.714, 12.888], [1.979, 3.809, 12.888], [0.0, 9.523, 12.888], [1.979, 7.618, 12.888], [0.0, 13.332, 12.888], [1.979, 11.428, 12.888], [1.979, 15.237, 12.888], [1.979, 1.905, 10.914], [0.0, 0.0, 10.914], [1.979, 5.714, 10.914], [0.0, 3.809, 10.914], [1.979, 9.523, 10.914], [0.0, 7.618, 10.914], [1.979, 13.332, 10.914], [0.0, 11.428, 10.914], [0.0, 15.237, 10.914], [0.0, 1.905, 8.946], [0.0, 17.141, 8.946], [0.0, 5.714, 8.946], [1.979, 3.809, 8.946], [0.0, 9.523, 8.946], [1.979, 7.618, 8.946], [0.0, 13.332, 8.946], [1.979, 11.428, 8.946], [1.979, 15.237, 8.946], [1.979, 1.905, 7.0], [0.0, 0.0, 7.0], [1.979, 5.714, 7.0], [0.0, 3.809, 7.0], [1.979, 9.523, 7.0], [0.0, 7.618, 7.0], [1.979, 13.332, 7.0], [0.0, 11.428, 7.0], [0.0, 15.237, 7.0]]}, "structure_after_dft": {"cell_A": [[3.959, 0.0, 0.0], [-1.979, 17.141, 0.0], [0.0, 0.0, 27.005]], "symbols": ["Te", "Pt", "Te", "Te", "Pt", "Te", "Te", "Pt", "Te", "Te", "Pt", "Te", "Te", "Pt", "Te", "Pd", "Pd", "Pd", "Pd", "Pd", "Pd", "Pd", "Pd", "Pd", "Pd", "Pd", "Pd", "Pd", "Pd", "Pd", "Pd", "Pd", "Pd", "Pd", "Pd", "Pd", "Pd", "Pd", "Pd", "Pd", "Pd", "Pd", "Pd", "Pd", "Pd", "Pd", "Pd", "Pd", "Pd", "Pd", "Pd", "Pd", "Pd", "Pd", "Pd", "Pd", "Pd", "Pd", "Pd", "Pd"], "positions_A": [[0.905, 0.348, 19.902], [0.985, 2.624, 18.469], [2.998, 1.451, 17.066], [2.939, 3.785, 19.87], [2.896, 6.072, 18.46], [4.847, 4.91, 17.054], [0.932, 7.209, 19.876], [0.959, 9.513, 18.496], [2.96, 8.389, 17.071], [2.936, 10.635, 19.923], [2.93, 12.936, 18.53], [4.903, 11.828, 17.103], [0.934, 14.074, 19.936], [0.875, 16.336, 18.497], [2.828, 15.202, 17.052], [1.934, 1.917, 14.809], [0.007, -0.012, 14.969], [2.007, 5.726, 14.865], [-0.022, 3.787, 14.878], [1.96, 9.53, 14.911], [0.025, 7.596, 14.84], [1.981, 13.335, 15.006], [-0.036, 11.413, 14.8], [0.045, 15.24, 14.795], [0.0, 1.905, 12.875], [1.979, 0.0, 12.875], [0.0, 5.714, 12.875], [1.979, 3.809, 12.875], [0.0, 9.523, 12.875], [1.979, 7.618, 12.875], [0.0, 13.332, 12.875], [1.979, 11.428, 12.875], [1.979, 15.237, 12.875], [1.979, 1.905, 10.918], [0.0, 0.0, 10.918], [1.979, 5.714, 10.918], [0.0, 3.809, 10.918], [1.979, 9.523, 10.918], [0.0, 7.618, 10.918], [1.979, 13.332, 10.918], [0.0, 11.428, 10.918], [0.0, 15.237, 10.918], [0.0, 1.905, 8.979], [0.0, 17.141, 8.979], [0.0, 5.714, 8.979], [1.979, 3.809, 8.979], [0.0, 9.523, 8.979], [1.979, 7.618, 8.979], [0.0, 13.332, 8.979], [1.979, 11.428, 8.979], [1.979, 15.237, 8.979], [1.979, 1.905, 7.05], [0.0, 0.0, 7.05], [1.979, 5.714, 7.05], [0.0, 3.809, 7.05], [1.979, 9.523, 7.05], [0.0, 7.618, 7.05], [1.979, 13.332, 7.05], [0.0, 11.428, 7.05], [0.0, 15.237, 7.05]]}}, {"contact_thickness": "6 planes", "contact_strains": [0.0178, -0.0206], "area_A2": 67.86, "weight": 0.5, "values": {"electron_barrier_eV": 0.967, "hole_barrier_eV": -0.316, "work_function_of_slab_underside_eV": 5.172, "vacuum_level_change_on_adding_sheet_eV": -0.443, "rigid_work_of_separation_J_per_m2": 2.102, "spacing_between_outer_planes_A": 2.193}, "largest_force_eV_per_A": 0.035, "structure_from_learned_potential": {"cell_A": [[3.959, 0.0, 0.0], [-1.979, 17.141, 0.0], [0.0, 0.0, 28.971]], "symbols": ["Te", "Pt", "Te", "Te", "Pt", "Te", "Te", "Pt", "Te", "Te", "Pt", "Te", "Te", "Pt", "Te", "Pd", "Pd", "Pd", "Pd", "Pd", "Pd", "Pd", "Pd", "Pd", "Pd", "Pd", "Pd", "Pd", "Pd", "Pd", "Pd", "Pd", "Pd", "Pd", "Pd", "Pd", "Pd", "Pd", "Pd", "Pd", "Pd", "Pd", "Pd", "Pd", "Pd", "Pd", "Pd", "Pd", "Pd", "Pd", "Pd", "Pd", "Pd", "Pd", "Pd", "Pd", "Pd", "Pd", "Pd", "Pd", "Pd", "Pd", "Pd", "Pd", "Pd", "Pd", "Pd", "Pd", "Pd"], "positions_A": [[0.938, 7.231, 21.928], [0.973, 9.533, 20.528], [2.988, 8.396, 19.073], [2.948, 10.652, 21.967], [2.93, 12.952, 20.554], [4.893, 11.838, 19.096], [0.94, 14.086, 21.971], [0.865, 16.344, 20.517], [2.828, 15.206, 19.035], [2.869, 17.497, 21.932], [2.969, 19.774, 20.495], [4.986, 18.593, 19.058], [0.965, 20.933, 21.91], [0.922, 23.23, 20.502], [2.866, 22.06, 19.062], [1.933, 1.922, 16.796], [0.008, -0.009, 16.954], [2.004, 5.729, 16.856], [-0.024, 3.8, 16.856], [1.962, 9.531, 16.898], [0.029, 7.602, 16.816], [1.989, 13.333, 17.003], [-0.04, 11.413, 16.778], [0.054, 15.233, 16.776], [0.0, 1.905, 14.858], [1.979, 0.0, 14.858], [0.0, 5.714, 14.858], [1.979, 3.809, 14.858], [0.0, 9.523, 14.858], [1.979, 7.618, 14.858], [0.0, 13.332, 14.858], [1.979, 11.428, 14.858], [1.979, 15.237, 14.858], [1.979, 1.905, 12.883], [0.0, 0.0, 12.883], [1.979, 5.714, 12.883], [0.0, 3.809, 12.883], [1.979, 9.523, 12.883], [0.0, 7.618, 12.883], [1.979, 13.332, 12.883], [0.0, 11.428, 12.883], [0.0, 15.237, 12.883], [0.0, 1.905, 10.912], [0.0, 17.141, 10.912], [0.0, 5.714, 10.912], [1.979, 3.809, 10.912], [0.0, 9.523, 10.912], [1.979, 7.618, 10.912], [0.0, 13.332, 10.912], [1.979, 11.428, 10.912], [1.979, 15.237, 10.912], [1.979, 1.905, 8.945], [0.0, 0.0, 8.945], [1.979, 5.714, 8.945], [0.0, 3.809, 8.945], [1.979, 9.523, 8.945], [0.0, 7.618, 8.945], [1.979, 13.332, 8.945], [0.0, 11.428, 8.945], [0.0, 15.237, 8.945], [0.0, 1.905, 7.0], [1.979, 0.0, 7.0], [0.0, 5.714, 7.0], [1.979, 3.809, 7.0], [0.0, 9.523, 7.0], [1.979, 7.618, 7.0], [0.0, 13.332, 7.0], [1.979, 11.428, 7.0], [1.979, 15.237, 7.0]]}, "structure_after_dft": {"cell_A": [[3.959, 0.0, 0.0], [-1.979, 17.141, 0.0], [0.0, 0.0, 28.971]], "symbols": ["Te", "Pt", "Te", "Te", "Pt", "Te", "Te", "Pt", "Te", "Te", "Pt", "Te", "Te", "Pt", "Te", "Pd", "Pd", "Pd", "Pd", "Pd", "Pd", "Pd", "Pd", "Pd", "Pd", "Pd", "Pd", "Pd", "Pd", "Pd", "Pd", "Pd", "Pd", "Pd", "Pd", "Pd", "Pd", "Pd", "Pd", "Pd", "Pd", "Pd", "Pd", "Pd", "Pd", "Pd", "Pd", "Pd", "Pd", "Pd", "Pd", "Pd", "Pd", "Pd", "Pd", "Pd", "Pd", "Pd", "Pd", "Pd", "Pd", "Pd", "Pd", "Pd", "Pd", "Pd", "Pd", "Pd", "Pd"], "positions_A": [[0.927, 7.209, 21.836], [0.953, 9.516, 20.461], [2.955, 8.393, 19.035], [2.932, 10.634, 21.888], [2.924, 12.936, 20.493], [4.897, 11.829, 19.068], [0.927, 14.074, 21.897], [0.87, 16.335, 20.454], [2.823, 15.2, 19.011], [2.88, 17.487, 21.856], [2.96, 19.768, 20.427], [4.973, 18.592, 19.027], [0.957, 20.925, 21.826], [0.913, 23.217, 20.42], [2.865, 22.054, 19.016], [1.933, 1.918, 16.772], [0.008, -0.011, 16.93], [2.006, 5.726, 16.828], [-0.023, 3.787, 16.843], [1.96, 9.528, 16.87], [0.024, 7.595, 16.808], [1.98, 13.335, 16.967], [-0.035, 11.412, 16.765], [0.045, 15.242, 16.76], [0.0, 1.905, 14.836], [1.979, 0.0, 14.836], [0.0, 5.714, 14.836], [1.979, 3.809, 14.836], [0.0, 9.523, 14.836], [1.979, 7.618, 14.836], [0.0, 13.332, 14.836], [1.979, 11.428, 14.836], [1.979, 15.237, 14.836], [1.979, 1.905, 12.877], [0.0, 0.0, 12.877], [1.979, 5.714, 12.877], [0.0, 3.809, 12.877], [1.979, 9.523, 12.877], [0.0, 7.618, 12.877], [1.979, 13.332, 12.877], [0.0, 11.428, 12.877], [0.0, 15.237, 12.877], [0.0, 1.905, 10.93], [0.0, 17.141, 10.93], [0.0, 5.714, 10.93], [1.979, 3.809, 10.93], [0.0, 9.523, 10.93], [1.979, 7.618, 10.93], [0.0, 13.332, 10.93], [1.979, 11.428, 10.93], [1.979, 15.237, 10.93], [1.979, 1.905, 8.991], [0.0, 0.0, 8.991], [1.979, 5.714, 8.991], [0.0, 3.809, 8.991], [1.979, 9.523, 8.991], [0.0, 7.618, 8.991], [1.979, 13.332, 8.991], [0.0, 11.428, 8.991], [0.0, 15.237, 8.991], [0.0, 1.905, 7.058], [1.979, 0.0, 7.058], [0.0, 5.714, 7.058], [1.979, 3.809, 7.058], [0.0, 9.523, 7.058], [1.979, 7.618, 7.058], [0.0, 13.332, 7.058], [1.979, 11.428, 7.058], [1.979, 15.237, 7.058]]}}], "notes_on_the_results": {"notes": ["in the slab's own method the sheet's valence edge lies at −0.01 eV from the Fermi level, so with 0.1 eV of smearing holes enter that band and hold the Fermi level there; the hole barrier uses HSE06's edge with its spin–orbit shift, which lies at +0.33 eV from that one", "a negative hole barrier means that there is none, and its size is overstated, by up to 0.33 eV, since in the slab's own method, which has no spin–orbit coupling, that band begins to fill so much later", "the sheet is bound by over 2 J/m², so mixed states probably fill its gap, and the barriers only say where the free sheet's edges would lie"]}, "run_times": ["starting structure from the learned potential PET-MAD, 2 runs (60 to 69 atoms): 49 to 80 s each on 16 vCPUs (AMD EPYC, Intel Xeon).", "r²SCAN+rVV10 relaxation in our DFT code, 2 runs (60 to 69 atoms): 314 to 466 s each on 16 vCPUs (AMD EPYC).", "r²SCAN+rVV10 single point in our DFT code (60 atoms): 163 s on 16 vCPUs (AMD EPYC).", "r²SCAN+rVV10 single points on the whole and its two parts in our DFT code, 2 runs (60 to 69 atoms): 166 to 231 s each on 16 vCPUs (AMD EPYC).", "r²SCAN+rVV10 single point in our DFT code (69 atoms): 175 s on 60 vCPUs (Intel Xeon)."]}